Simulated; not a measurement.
{"series": "The hop of an interstitial O in crystals with a gap, at the charge 0", "what_changes": "the host", "about": "These values are gathered from the members' own records, and the series may have further members that aren't given here. A pair of members is compared in the methods that have both. The methods disagree on it if two put it in opposite orders, each by more than any stated margin, and it's otherwise too close to tell if one is within that margin. Signs are counted likewise. A percentage is null where the mean size is within the margin. Agreement between methods doesn't show that they're right.", "quantities": [{"quantity": "the migration volume, in Å³", "methods_and_checks": ["Plane-wave PAW DFT, from supercells' stresses, with each method on its own lattice. This kind missed its check against measurements. The main methods missed five measured migration volumes, all small, by 93% of their mean size on average. Only one was in a host with a gap, germanium, where r²SCAN has the right sign but over twice the size. No saddle's anisotropy was checked. A migration volume can depend on the supercell's size, mostly in oxides and Ge. In r²SCAN a larger supercell changed 13 of 77 migration volumes by over 10% and 0.5 Å³, with a median of 19% among those. Ten of them were among the 32 in oxides, and two among the five in Ge."], "members": [{"member": "3C-SiC", "r²SCAN": 0.6, "HSE06": 0.4, "PBEsol": 0.5}, {"member": "4H-SiC", "r²SCAN": 0.5, "HSE06": 0.3, "PBEsol": 0.3}, {"member": "In0.5Ga0.5As ordered in (001) planes", "r²SCAN": 1.1, "HSE06": 0.6, "PBEsol": 1.3}, {"member": "diamond", "r²SCAN": 0.0, "HSE06": -0.1, "PBEsol": 0.0}, {"member": "fluorite-type CaF2", "note": "In its lowest form the added O has taken a site of F, and the atom between the sites is the F that it ousted.", "HSE06": 5.9, "PBEsol": 6.1}, {"member": "germanium"}, {"member": "silicon", "r²SCAN": -6.9, "HSE06": -7.5, "DD-r²SCAN": -7.0}, {"member": "wurtzite AlN", "r²SCAN": 0.9, "HSE06": 0.2, "PBEsol": 0.9}, {"member": "wurtzite GaN", "r²SCAN": -0.2, "HSE06": -0.3, "PBEsol": -0.2}, {"member": "zinc-blende AlAs", "r²SCAN": -6.8, "PBEsol": -9.1}, {"member": "zinc-blende BAs", "r²SCAN": -1.9, "HSE06": -2.1, "PBEsol": -2.0}, {"member": "zinc-blende BN", "r²SCAN": 1.3, "HSE06": 1.2, "PBEsol": 1.3}, {"member": "zinc-blende CdTe", "r²SCAN": -3.6, "HSE06": -4.6, "PBEsol": -2.9}, {"member": "zinc-blende GaAs", "r²SCAN": 0.2, "HSE06": -0.1, "PBEsol": 0.6}, {"member": "zinc-blende GaP", "r²SCAN": -0.7, "HSE06": -1.0, "PBEsol": -0.7}, {"member": "zinc-blende GaSb", "r²SCAN": 0.1, "HSE06": -0.2, "PBEsol": 1.1}, {"member": "zinc-blende InP", "r²SCAN": -3.4, "HSE06": -3.8, "PBEsol": -3.2}, {"member": "zinc-blende ZnS", "r²SCAN": 0.2, "HSE06": -0.2, "PBEsol": 0.1}, {"member": "zinc-blende ZnTe", "r²SCAN": -0.8, "HSE06": -1.5, "PBEsol": -0.1}, {"member": "β-Si3N4", "r²SCAN": 2.0, "HSE06": 1.9, "PBEsol": 2.0}]}]}